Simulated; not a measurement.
{"step": "CCH2CH2C* + O* → CCH2CHC* + OH*", "face": "Ir(211)", "about": "Part of a network of reactions for the thermal atomic layer deposition of Ir on itself. The slab was cut from the crystal at rev-vdW-DF2's lattice (a = 3.859 Å), and is 8.5 Å thick, with its lowest 50% of atoms held. It has (111) terraces three atoms wide, between (100) steps. In rev-vdW-DF2's tests of this slab with Cl, CO and an adatom, a finer k-mesh than the energies' moved an energy of adsorption by up to 0.008 eV (0.4%), a wider cell (where the site was the same) by 0.009 eV (0.5%), and more held layers by 0.02 eV (1.2%), where the percentages are of those energies' mean size.", "method": "Plane-wave PAW DFT in our DFT code. rev-vdW-DF2 made the structures and vibrations, from starts that learned potentials proposed, and r²SCAN+rVV10, optB88-vdW and RPBE are single points on those structures. optB88-vdW is close kin to rev-vdW-DF2, so their agreement shows little, and RPBE has no dispersion, so it binds large fragments too weakly. A star marks what is adsorbed. Each fragment is alone in its cell on a clean face, where a film that grows is crowded and rough. Energies are electronic, with no zero-point energy unless they say so. The slab is Ir72, with its lowest 36 atoms held, in a cell of 1.09 nm² by 25 Å, with a dipole correction. Its k-mesh is 2×2 shifted for structures and 3×3 shifted for energies, which are extrapolated from a Gaussian smearing of 0.2 eV. Each energy had a search for lower electronic states. rev-vdW-DF2's also tested for a magnet, and the other methods have spin only where it found one. Wavenumbers are with the slab held still, so by the reduced mass the stretch of a bond to one of its atoms is too low, by up to about half where that atom is much the lighter. Reactants and products are each at their lowest found, and apart, from runs that aren't among those timed here. Atoms count as bonded within 1.22 times the sum of their covalent radii plus 0.1 Å, and hollows of different stacking aren't told apart.", "search": "The learned potential PET-MAD began 18 scans and 40 guesses with the bonds half made, and refined the lowest, which it also tried at 24 other places. Another learned potential climbed from 32 copies of the lowest tops. DFT tried 2 of the lowest paths, and a lower one may exist. Moves between sites and conformers are taken to be faster than the step. One calculator jumped between all these structures, which is the likely cause of any warning on its trajectory's energy.", "known_errors": ["Against 15 barriers of small molecules on Ru, Rh, Ir and NiAl, derived from measurements (three are those of functionals that match molecular beams, one of them RPBE), the mean absolute error was 0.41 eV (46% of the mean size) in rev-vdW-DF2, 0.50 (55%) in r²SCAN+rVV10, 0.35 (39%) in optB88-vdW and 0.16 (18%) in RPBE. On average rev-vdW-DF2 put the 7 from the gas 0.56 eV (77%) too low, the 5 splittings on the surface 0.29 eV (31%) too low and the 3 recombinations 0.28 eV (22%) too high. In rev-vdW-DF2, 29 differences between them of over 0.2 eV (0.87 on average) were 58% off, and 86% had the right sign. So rev-vdW-DF2 missed our pass mark (0.2 eV and 25%, with differences under 50% off and 85% right in sign). RPBE met it. Trends between faces are barely tested. No measured case had a halogen, a precursor or a large ligand, or was on Mo or a silicide.", "A random 162 steps were searched again on PET-MAD alone, about three times as hard and from another seed. In rev-vdW-DF2 its top was over 0.1 eV lower (about 14% of a typical barrier) in 24, and that much higher in 11. Only 10 of the lower ones were converged saddles that lead to the products, and those were at most 0.5 eV lower.", "As a test of the program alone, VASP made r²SCAN+rVV10 single points on the same structures for 1099 steps of smaller fragments without spin. Its barriers differed from our DFT code's by a mean 0.004 eV (0.6% of their mean size), and by at most 0.03."], "outcome": "The top is a saddle that was converged on DFT's forces, with a negative curvature along its mode. DFT relaxations from its two sides gave the structures before and after it. Those could stop at 0.05 eV/Å, so either may be a shelf and no true minimum.", "top_above_the_reactants_eV": {"rev-vdW-DF2": 1.32, "r²SCAN+rVV10": 1.39, "optB88-vdW": 1.37, "RPBE": 1.46, "range": "0.14 eV, 10% of their mean size (0.07 eV without RPBE)"}, "reaction_energy_eV": {"rev-vdW-DF2": 0.23, "r²SCAN+rVV10": 0.17, "optB88-vdW": 0.27, "RPBE": 0.24, "range": "0.10 eV, 44% of their mean size (0.10 eV without RPBE)", "signs": "agree"}, "rates": {"about": "By transition-state theory, at kT/h over the highest in free energy of the top and the two sides, with no tunnelling, diffusion or count of equivalent paths. Where two fragments meet, a constant is per site, and is to be multiplied by both coverages. The adsorbate's atoms vibrate harmonically on a rigid slab, with imaginary modes and those under 50 cm⁻¹ raised to that, which understates the entropy of what is loosely bound.", "°C": [200, 300, 400], "forward": {"rev-vdW-DF2_zero_point_change_to_the_top_eV": -0.17, "rev-vdW-DF2_prefactor_over_the_top_at_300_°C_per_s": "7.2e+12", "log10_rate_constant_per_s": {"rev-vdW-DF2": [0.5, 2.7, 4.3], "r²SCAN+rVV10": [-0.2, 2.2, 3.8], "optB88-vdW": [0.0, 2.3, 3.9], "RPBE": [-0.9, 1.5, 3.3], "range": [1.4, 1.2, 1.0], "range_without_RPBE": [0.7, 0.5, 0.5]}}, "backward": {"rev-vdW-DF2_zero_point_change_to_the_top_eV": -0.14, "rev-vdW-DF2_prefactor_over_the_top_at_300_°C_per_s": "3.0e+12", "log10_rate_constant_per_s": {"rev-vdW-DF2": [2.4, 4.2, 5.4], "r²SCAN+rVV10": [1.0, 3.0, 4.4], "optB88-vdW": [2.2, 4.0, 5.3], "RPBE": [1.0, 3.0, 4.4], "range": [1.4, 1.2, 1.0], "range_without_RPBE": [1.4, 1.2, 1.0]}}}, "in_rev-vdW-DF2": {"apart": {"CCH2CH2C*": "C to 3 Ir; C to 2 Ir", "O*": "O to 2 Ir", "CCH2CHC*": "C to 2 Ir; C to 1 Ir; C to 3 Ir", "OH*": "O to 2 Ir"}, "along_the_path": {"before": {"eV_against_the_top_on_the_structures_mesh": -1.01, "parting_C2–H4_Å": 1.1, "forming_H4–O9_Å": 2.34, "bonded": "C to 3 Ir; C to 2 Ir; O to 2 Ir"}, "top": {"eV_against_the_top_on_the_structures_mesh": 0.0, "parting_C2–H4_Å": 1.5, "forming_H4–O9_Å": 1.17, "bonded": "C to 3 Ir; C to 2 Ir; O to 2 Ir"}, "after": {"eV_against_the_top_on_the_structures_mesh": -0.74, "parting_C2–H4_Å": 3.17, "forming_H4–O9_Å": 0.98, "bonded": "C to 3 Ir; C to 1 Ir; C to 2 Ir; O to 2 Ir"}}, "at_the_top": {"bonds_to_the_slab_Å": {"C1–Ir(s)": [2.01, 2.05, 2.12], "C8–Ir(s)": [1.91, 1.96], "O9–Ir(s)": [2.0, 2.1]}, "own_bonds_Å": {"C1–C2": 1.42, "C2–H3": 1.1, "C2–C5": 1.54, "C5–H6": 1.11, "C5–H7": 1.11, "C5–C8": 1.48, "H4–O9": 1.17}, "bader_charge_e": -1.02, "bader_charges_e": {"C1": -0.36, "C2": -0.1, "H3": 0.05, "H4": 0.43, "C5": 0.05, "H6": 0.05, "H7": 0.06, "C8": -0.32, "O9": -0.88}, "work_function_eV": {"clean": 5.53, "with_it": 5.08}, "d_band_centre_of_the_bonded_atoms_when_clean_eV": -2.08, "largest_move_of_a_slab_atom_Å": 0.13, "wavenumbers_cm-1": "1338i 176 212 249 320 362 378 394 446 476 538 567 653 822 881 912 1104 1119 1135 1155 1212 1318 1350 1378 2902 2938 2997", "structure_Å": "C1 0.00 0.00 0.36; C2 -0.36 -0.37 1.68; H3 0.37 -0.12 2.47; H4 -0.28 -1.87 1.57; C5 -1.83 -0.24 2.09; H6 -2.14 0.81 2.19; H7 -1.97 -0.72 3.08; C8 -2.73 -0.94 1.13; O9 -0.68 -2.96 1.43; Ir(s) -0.77 -0.81 -1.37; Ir(s) -0.41 1.83 -0.63; Ir(s) 1.76 0.06 -0.61; Ir(s) -4.32 -0.80 0.08; Ir(s) -2.27 -2.55 0.11; Ir(s) -0.05 -4.29 0.07"}}, "run_times": ["a search for a fragment's poses with the learned potential PET-MAD (80 atoms): 503 s on 16 vCPUs (AMD EPYC).", "a search for a step's saddles with the learned potential PET-MAD (81 atoms): 710 s on 16 vCPUs (Intel Xeon).", "rev-vdW-DF2 search for a saddle and its ends in our DFT code, with the learned potential PET-MAD choosing the steps (81 atoms): 920 s on 16 vCPUs (Intel Xeon).", "rev-vdW-DF2 relaxation of a slab in our DFT code (72 atoms): 37 s on 16 vCPUs (AMD EPYC).", "rev-vdW-DF2 single point on a slab in our DFT code, with a search for lower electronic states, 3 runs (72 to 81 atoms): 23 to 376 s each on 16 vCPUs (AMD EPYC).", "r²SCAN+rVV10 single point on a slab in our DFT code, with a search for lower electronic states, 2 runs (72 to 81 atoms): 120 to 293 s each on 16 vCPUs (AMD EPYC, Intel Xeon).", "optB88-vdW single point on a slab in our DFT code, with a search for lower electronic states, 2 runs (72 to 81 atoms): 48 to 225 s each on 16 vCPUs (AMD EPYC, Intel Xeon).", "RPBE single point on a slab in our DFT code, with a search for lower electronic states, 2 runs (72 to 81 atoms): 37 to 57 s each on 16 vCPUs (AMD EPYC).", "searches for saddles and their ends with a learned potential, and not DFT (81 atoms): 27 s on one shared H100.", "rev-vdW-DF2 force constants of an adsorbate by finite differences in our DFT code, 2 runs (81 atoms): 481 to 639 s each on 16 vCPUs (AMD EPYC)."]}